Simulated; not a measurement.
{"formula": "ZrBeSi", "space_group": "P6_3/mmc", "property": "relaxed structure and formation energy", "method": {"name": "r²SCAN", "program": "dft", "known_error": "On alloys and other crystals with few anions or none in our tests, it missed measured formation enthalpies by 0.05 eV per atom and volumes by 1.5% on average. Its competing phases and elements may have used one too. Put on one zero, their energies agreed within 0.13 meV per atom in nine of ten, but about one magnetic run in fifty ended in another state."}, "notes": ["A learned potential took the relaxation's first steps, and DFT finished it. No distortion of lower symmetry was looked for, except any that an order of spins or orbitals brings, so the crystal may be unstable against one.", "The hull is built from a list of measured and predicted phases of these elements, in the same method. Most of those were relaxed by a learned potential and then loosely by DFT, which in a few left the potential's cell as it was.", "In our tests the cohesive energies of 22 transition metals missed by 0.4 eV per atom on average, and a compound carries its elements' errors in proportion.", "The states at the Fermi level are averaged over about 0.1 eV.", "The formation energy is relative to ω-Zr (lower in r²SCAN than its usual form), hcp Be and diamond Si.", "Our list of phases has no other structure of this formula, so none was compared."], "structure": {"cell": {"a": 3.729, "c": 7.238}, "sites": [["Zr", "2a", 0, 0, 0], ["Be", "2c", "1/3", "2/3", 0.25], ["Si", "2d", "1/3", "2/3", 0.75]], "relaxed_in": "r²SCAN", "before_relaxation": {"source": "a calculated one from the Materials Project", "space_group": "P6_3/mmc", "cell": {"a": 3.731, "c": 7.239}, "sites": [["Zr", "2a", 0, 0, 0], ["Be", "2c", "1/3", "2/3", 0.25], ["Si", "2d", "1/3", "2/3", 0.75]]}}, "values": {"formation_energy_eV_per_atom": -0.785, "energy_above_hull_meV_per_atom": 0, "cohesive_energy_eV_per_atom": 5.5, "band_gap_eV": 0.0, "states_at_fermi_level_per_eV_per_atom": 0.14, "unenhanced_sommerfeld_coefficient_mJ_per_K2_per_mol_of_atoms": 0.32, "density_g_per_cm3": 4.89, "volume_Å3_per_atom": 14.53, "magnetic_order": "none", "dimensions_of_bonding": 3, "is_polar": false, "nearest_neighbours_Å": {"Be–Si": 2.15, "Zr–Si": 2.81}, "neighbours": {"Zr": "6 Si at 2.81 Å, 6 Be at 2.81 Å and 2 Zr at 3.62 Å", "Be": "3 Si at 2.15 Å and 6 Zr at 2.81 Å", "Si": "3 Be at 2.15 Å and 6 Zr at 2.81 Å"}, "shortest_distances_of_other_pairs_Å": {"Be–Be": 3.73, "Si–Si": 3.73}, "lowest_mixture_of_other_formulas": [{"formula": "ZrSi", "space_group": "Cmcm", "share_of_atoms": 0.564, "formation_energy_eV_per_atom": -0.98, "structure_is_from": "the Materials Project"}, {"formula": "ZrBe13", "space_group": "Fm-3c", "share_of_atoms": 0.359, "formation_energy_eV_per_atom": -0.211, "structure_is_from": "the Materials Project"}, {"formula": "ZrSi2", "space_group": "Cmcm", "share_of_atoms": 0.077, "formation_energy_eV_per_atom": -0.658, "structure_is_from": "the Materials Project"}], "energy_above_that_mixture_meV_per_atom": -106}, "measured": ["Measured: density 4.95 g/cm³ (filled NiAs type, X-ray diffraction)."], "notes_on_the_results": {"notes": ["The relaxed crystal is itself among the listed phases, one from the Materials Project, and the Materials Project or the COD lists a sample in its space group.", "No lower state came from starting with parallel spins.", "Its electrons could fill whole bands, but these overlap the next by at least 0.70 eV."]}, "run_times": {"relaxation_and_ground_state": ["r²SCAN single point, 5 runs (6 atoms): from 4 s (500 k-points, spin-polarised, light settings) to 14 s (144 k-points, spin-polarised) on 4 vCPUs, summing to 41 s.", "r²SCAN relaxation (6 atoms, 500 k-points, 5 steps): 3 s on 16 vCPUs (Intel Xeon).", "r²SCAN relaxation (6 atoms, 1,183 k-points, 4 steps): 17 s on 4 vCPUs (Intel Xeon).", "r²SCAN single point with band energies (6 atoms, 726 k-points, bands at 196 k-points): 6 s on 4 vCPUs (Intel Xeon 6975P-C).", "Together these used 5.1 vCPU-minutes."]}}